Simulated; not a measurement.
{"material": "amorphous SiO₂/largely crystalline HfO₂ with an oxide layer of 75% Sr and 25% Li", "family": "dipole layers between amorphous silica and largely crystalline hafnia", "design": {"dopant": "Sr", "codopant": "Li", "share": 25}, "added_cations_1e14_per_cm2": {"Li": 1.81, "Sr": 5.44}, "method": "Learned potentials made this structure. NEP89 quenched the two films, and PET-MAD relaxed them, and then, with every mass set to 25 u, melted the middle of the stack at 5000 K, held it at 3200 K for 4.5 ps, cooled it to 1400 K in 9 ps and then to 100 K, and relaxed it. r²SCAN at 500 eV (PAW, Γ point, dipole correction) then relaxed it for up to 12 steps, towards 0.12 eV/Å. Atoms tagged 0 stayed where the potentials put them, and those tagged 2 moved as one body. The undoped stacks' and crystalline oxides' values were calculated beforehand in the DFT code, with the same PAW files. A threshold shift is the vacuum step of a blank, which is the same stack with a layer of HfO₂, less this stack's.", "check_against_measurements": "This method missed its check: for six elements, differences between mean shifts were 0.32 V off, where 0.25 was allowed and predicting no change gives 0.44. That supports a large change's direction, and not its size. The other quantities are unchecked. No measured shift was compared for Li. Measured with Sr alone, in other stacks: the most negative of five caps of unknown dose (Kirsch et al., Applied Physics Letters, 2008), whose shifts were 0.25 to 0.6 V in size (Sivasubramani et al., VLSI Symposium 2007).", "limits": "There is no silicon channel, gate metal or fixed charge, and the layer was put at the interface by hand. The potentials have no explicit long-range electrostatics. PET-MAD's energies favour large dipoles more than r²SCAN's do, so it probably exaggerates differences between layers. The slab's free faces can set its gap. The melt's height is fixed by an assumed volume for each oxide, which the added thickness mostly repeats.", "note": "This is one small glass. Its step scatters from glass to glass by 0.6 to 1.2 V, depending on the layer, so only the mean of many is a prediction. A state's shares are as the DFT code divides it among the atoms, and another division would give other shares.", "zero_of_the_shifts": "The blank only adds HfO₂ to HfO₂, which should shift nothing, yet its vacuum step lies 0.26 ± 0.05 V from that of the stack with no layer, for an unknown cause. So the zero of these shifts is unsure by about that much, and those from the blank were mostly more negative than the measured ones.", "threshold_shift_of_all_cells_V": {"mean": -1.219, "standard_error": 0.075, "cells": 128, "mean_from_the_stack_with_no_layer": -0.954}, "r2SCAN": {"vacuum_step_hafnia_less_silica_eV": -0.425, "slab_gap_eV": 4.441, "highest_filled_state_shares": {"O": 0.95, "Si": 0.0, "Hf": 0.04, "Sr": 0.01, "Li": 0.0}, "lowest_empty_state_shares": {"O": 0.63, "Si": 0.29, "Hf": 0.02, "Sr": 0.06, "Li": 0.01}, "threshold_shift_V": -1.193, "largest_force_left_eV_per_angstrom": 0.104, "dopants": {"Li": {"effective_coordination_number": 3.2, "oxygen_bond_angstrom": 1.941, "share_of_its_oxygens_on_Si": 1.0, "share_of_its_oxygens_on_Hf": 0.0}, "Sr": {"effective_coordination_number": 4.96, "oxygen_bond_angstrom": 2.52, "share_of_its_oxygens_on_Si": 0.62, "share_of_its_oxygens_on_Hf": 0.46}}, "Si_O_Si_bridges": 42, "oxygens_on_one_Si": 12, "O_O_bonds": 0}, "structure_from_the_learned_potentials": {"cell_angstrom": [10.5, 10.5, 29.0], "elements": "O O O O O O Si Si O Si Si O Si Si O O O Si O O O O O Si O Si O O O O O O Si O O Si Si Si O Si O O O O Si O O O Si O O Si Si Si O Si O O O Si O Si O O O Si O O O Si O O O Hf O Hf O O Hf O O O O O Hf Hf O O O O O O Hf O Hf O O O O Hf O O O O O O Hf Hf Hf Hf O O Hf O O O Hf Hf O O O Hf O O O Hf Hf Hf O Hf O O O Hf Hf O O Hf O O O O O Hf O O Sr O O O Sr Sr Li Sr Sr O Li O Sr", "tags": "010010110101110000001111100001100101110110010101000011100010001111111111211221122212122212112112111122211112121122222122212122222121121112112111111111111111111", "positions_angstrom": [[6.141, 8.973, 7.534], [9.332, 5.941, 11.16], [9.391, 1.949, 9.294], [10.166, 5.298, 6.488], [0.689, 7.708, 10.136], [6.963, 2.756, 8.647], [8.346, 3.209, 9.395], [8.809, 8.724, 16.25], [1.742, 6.793, 5.716], [4.165, 10.248, 10.684], [8.683, 5.002, 7.094], [8.849, 0.436, 11.373], [7.955, 5.18, 11.572], [4.755, 0.994, 14.055], [5.403, 3.307, 6.689], [3.148, 7.397, 7.893], [1.824, 9.548, 8.217], [3.17, 6.574, 6.488], [3.683, 3.306, 8.667], [4.172, 9.455, 9.283], [4.111, 1.344, 10.363], [9.012, 1.974, 13.611], [7.686, 8.159, 12.614], [3.912, 2.907, 10.224], [4.033, 5.97, 10.947], [0.199, 6.823, 6.238], [8.494, 9.266, 6.81], [4.538, 7.1, 5.76], [6.724, 8.22, 5.239], [2.735, 9.91, 11.45], [3.338, 5.001, 13.337], [7.877, 6.436, 6.873], [0.592, 8.653, 8.804], [2.732, 3.613, 11.09], [10.077, 9.801, 9.288], [9.054, 0.423, 9.749], [0.2, 6.794, 11.386], [3.448, 9.101, 14.902], [7.638, 0.006, 9.048], [9.034, 8.322, 13.419], [6.09, 1.696, 13.516], [3.407, 5.007, 6.74], [8.854, 4.558, 8.668], [10.373, 7.659, 12.736], [5.357, 8.448, 6.177], [7.568, 4.926, 13.094], [4.016, 9.436, 6.519], [0.75, 0.857, 12.543], [8.147, 7.855, 6.028], [7.968, 3.675, 6.409], [6.979, 1.038, 6.701], [7.304, 10.127, 7.522], [2.218, 0.197, 12.769], [5.337, 5.278, 10.208], [8.739, 8.018, 17.754], [4.506, 4.257, 7.655], [0.11, 7.644, 7.64], [5.345, 5.358, 8.569], [7.378, 9.487, 16.234], [3.329, 9.028, 7.968], [9.567, 7.525, 5.26], [6.842, 2.643, 7.037], [8.093, 3.633, 10.938], [9.343, 9.897, 13.689], [5.405, 9.738, 11.506], [9.646, 0.751, 12.838], [5.268, 3.717, 10.687], [8.934, 7.663, 14.965], [6.689, 5.936, 10.801], [2.871, 5.076, 11.831], [2.132, 9.74, 14.079], [3.349, 1.32, 13.157], [10.45, 3.635, 23.759], [3.484, 9.303, 18.364], [1.706, 8.226, 18.128], [10.448, 10.326, 22.234], [5.199, 9.207, 21.947], [7.038, 5.333, 20.07], [5.212, 6.679, 19.604], [5.198, 6.485, 21.747], [5.199, 3.956, 21.937], [6.947, 3.636, 23.757], [4.443, 1.674, 15.469], [8.698, 9.211, 21.941], [5.202, 1.331, 19.703], [6.949, 5.074, 22.228], [10.451, 6.442, 23.699], [10.446, 1.192, 23.711], [8.8, 2.825, 17.957], [1.698, 9.206, 21.942], [10.425, 5.368, 20.012], [3.409, 5.365, 20.083], [1.698, 7.733, 23.331], [5.268, 0.149, 18.112], [3.306, 4.255, 18.246], [8.7, 3.961, 21.945], [8.653, 0.097, 18.271], [10.163, 9.584, 16.352], [10.447, 2.652, 19.84], [6.876, 9.343, 18.357], [5.206, 1.235, 21.75], [8.699, 6.488, 21.745], [3.446, 8.882, 23.761], [7.022, 7.848, 19.752], [3.482, 7.842, 19.862], [3.44, 0.085, 20.08], [7.093, 4.154, 18.197], [1.699, 2.487, 23.336], [8.73, 6.695, 19.602], [5.198, 7.735, 23.334], [3.669, 2.6, 19.44], [1.661, 0.282, 18.134], [10.451, 5.072, 22.228], [3.449, 6.439, 23.703], [1.703, 6.483, 21.745], [10.447, 8.883, 23.758], [3.449, 10.32, 22.233], [0.055, 9.446, 18.393], [6.948, 6.442, 23.702], [6.949, 8.884, 23.76], [8.7, 1.24, 21.75], [1.688, 1.581, 19.647], [1.701, 3.954, 21.941], [10.365, 7.925, 19.806], [3.45, 3.633, 23.758], [3.45, 5.072, 22.228], [8.698, 7.738, 23.33], [5.2, 2.488, 23.332], [3.451, 1.191, 23.702], [8.727, 1.541, 19.615], [1.695, 1.234, 21.753], [5.189, 8.097, 18.061], [6.917, 3.793, 16.247], [6.949, 10.326, 22.235], [10.466, 4.11, 18.161], [6.916, 0.061, 20.129], [3.388, 4.165, 16.304], [8.699, 2.488, 23.336], [1.66, 2.922, 18.06], [10.489, 0.151, 20.099], [6.953, 1.193, 23.71], [5.237, 5.142, 18.209], [0.143, 4.305, 16.171], [1.678, 6.811, 19.648], [3.26, 9.634, 16.381], [1.425, 5.803, 11.717], [5.074, 3.916, 14.683], [1.703, 5.54, 18.073], [8.683, 5.417, 17.979], [4.765, 9.84, 14.189], [2.127, 1.616, 16.029], [2.007, 5.847, 15.394], [7.185, 9.78, 11.681], [7.734, 1.414, 15.736], [5.321, 7.677, 12.769], [3.62, 7.552, 14.627], [7.474, 2.665, 12.666], [6.782, 2.57, 19.439], [8.681, 5.112, 15.255]]}, "structure_after_r2SCAN": {"cell_angstrom": [10.5, 10.5, 29.0], "elements": "O O O O O O Si Si O Si Si O Si Si O O O Si O O O O O Si O Si O O O O O O Si O O Si Si Si O Si O O O O Si O O O Si O O Si Si Si O Si O O O Si O Si O O O Si O O O Si O O O Hf O Hf O O Hf O O O O O Hf Hf O O O O O O Hf O Hf O O O O Hf O O O O O O Hf Hf Hf Hf O O Hf O O O Hf Hf O O O Hf O O O Hf Hf Hf O Hf O O O Hf Hf O O Hf O O O O O Hf O O Sr O O O Sr Sr Li Sr Sr O Li O Sr", "tags": "010010110101110000001111100001100101110110010101000011100010001111111111211221122212122212112112111122211112121122222122212122222121121112112111111111111111111", "positions_angstrom": [[6.141, 8.973, 7.534], [9.412, 5.951, 11.169], [9.391, 1.949, 9.294], [10.166, 5.298, 6.488], [0.753, 7.694, 10.114], [6.963, 2.756, 8.647], [8.354, 3.203, 9.391], [9.153, 8.862, 16.259], [1.742, 6.793, 5.716], [4.261, 10.266, 10.667], [8.683, 5.002, 7.094], [9.006, 0.514, 11.408], [8.027, 5.2, 11.565], [5.118, 1.009, 13.889], [5.403, 3.307, 6.689], [3.148, 7.397, 7.893], [1.824, 9.548, 8.217], [3.17, 6.574, 6.488], [3.683, 3.306, 8.667], [4.172, 9.455, 9.283], [4.147, 1.361, 10.347], [9.25, 2.092, 13.605], [7.766, 8.334, 12.748], [3.942, 2.924, 10.228], [4.088, 5.998, 10.923], [0.199, 6.823, 6.238], [8.494, 9.266, 6.81], [4.538, 7.1, 5.76], [6.724, 8.22, 5.239], [2.887, 9.934, 11.52], [3.525, 5.036, 13.32], [7.877, 6.436, 6.873], [0.592, 8.653, 8.804], [2.782, 3.648, 11.108], [10.077, 9.801, 9.288], [9.054, 0.419, 9.775], [0.275, 6.822, 11.394], [3.747, 9.177, 14.909], [7.638, 0.006, 9.048], [9.168, 8.447, 13.448], [6.424, 1.459, 13.086], [3.407, 5.007, 6.74], [8.854, 4.558, 8.668], [10.44, 7.744, 12.688], [5.357, 8.448, 6.177], [7.652, 4.972, 13.097], [4.016, 9.436, 6.519], [0.97, 0.925, 12.58], [8.147, 7.855, 6.028], [7.968, 3.675, 6.409], [6.979, 1.038, 6.701], [7.304, 10.127, 7.522], [2.426, 0.252, 12.838], [5.384, 5.289, 10.203], [9.075, 8.184, 17.768], [4.506, 4.257, 7.655], [0.11, 7.644, 7.64], [5.345, 5.358, 8.569], [7.738, 9.653, 16.245], [3.329, 9.028, 7.968], [9.567, 7.525, 5.26], [6.842, 2.643, 7.037], [8.137, 3.655, 10.933], [9.551, 10.006, 13.713], [5.544, 9.757, 11.408], [9.859, 0.844, 12.843], [5.307, 3.731, 10.671], [9.196, 7.779, 14.992], [6.75, 5.94, 10.791], [2.959, 5.11, 11.846], [2.388, 9.784, 14.138], [3.588, 1.366, 13.214], [10.85, 3.832, 23.738], [3.881, 9.473, 18.361], [2.113, 8.4, 18.109], [10.848, 10.523, 22.213], [5.598, 9.404, 21.926], [7.43, 5.513, 20.04], [5.608, 6.857, 19.589], [5.598, 6.682, 21.726], [5.599, 4.153, 21.916], [7.346, 3.833, 23.736], [5.104, 1.801, 15.283], [9.098, 9.408, 21.92], [5.599, 1.511, 19.69], [7.348, 5.271, 22.206], [10.851, 6.639, 23.678], [10.846, 1.389, 23.69], [9.173, 3.006, 17.933], [2.097, 9.403, 21.921], [10.83, 5.555, 19.974], [3.798, 5.54, 20.06], [2.097, 7.93, 23.31], [5.661, 0.34, 18.088], [3.703, 4.426, 18.236], [9.099, 4.158, 21.924], [9.051, 0.286, 18.237], [10.534, 9.676, 16.335], [10.828, 2.834, 19.81], [7.262, 9.513, 18.363], [5.606, 1.432, 21.729], [9.098, 6.685, 21.724], [3.845, 9.079, 23.74], [7.409, 8.033, 19.764], [3.876, 8.02, 19.849], [3.838, 0.268, 20.061], [7.479, 4.346, 18.172], [2.098, 2.684, 23.315], [9.115, 6.877, 19.581], [5.598, 7.932, 23.313], [4.07, 2.77, 19.39], [2.07, 0.455, 18.106], [10.85, 5.269, 22.207], [3.849, 6.636, 23.682], [2.103, 6.68, 21.724], [10.846, 9.08, 23.737], [3.848, 10.517, 22.212], [0.462, 9.621, 18.364], [7.348, 6.639, 23.681], [7.349, 9.081, 23.739], [9.099, 1.438, 21.729], [2.069, 1.754, 19.625], [2.1, 4.151, 21.92], [10.756, 8.108, 19.768], [3.85, 3.83, 23.737], [3.849, 5.269, 22.207], [9.097, 7.935, 23.308], [5.6, 2.685, 23.311], [3.851, 1.388, 23.681], [9.112, 1.718, 19.592], [2.094, 1.431, 21.732], [5.587, 8.273, 18.056], [7.263, 3.971, 16.22], [7.348, 10.523, 22.214], [10.842, 4.281, 18.148], [7.319, 0.252, 20.104], [3.804, 4.196, 16.285], [9.099, 2.685, 23.315], [2.046, 3.102, 18.047], [10.889, 0.34, 20.066], [7.353, 1.39, 23.689], [5.617, 5.331, 18.183], [0.482, 4.476, 16.157], [2.072, 6.982, 19.618], [3.692, 9.816, 16.36], [1.51, 5.855, 11.789], [5.453, 4.1, 14.602], [2.118, 5.712, 18.026], [9.066, 5.596, 17.949], [5.027, 9.872, 14.101], [2.76, 1.79, 16.06], [2.348, 5.899, 15.412], [7.104, 10.262, 12.194], [8.025, 1.568, 15.823], [5.469, 7.726, 12.662], [3.913, 7.62, 14.675], [7.746, 2.656, 12.598], [7.159, 2.753, 19.395], [9.024, 5.224, 15.182]]}, "run_times": ["melt and quench of 2 cells with the learned potential PET-MAD, 64 runs (159 atoms): 2,457 to 6,247 s each on 4 vCPUs (AMD EPYC, Intel Xeon).", "r²SCAN relaxation, 128 runs (159 atoms): 148 to 805 s each on 16 vCPUs (AMD EPYC, Intel Xeon).", "HSE06 single point, 4 runs (159 atoms): 485 to 818 s each on 16 vCPUs (AMD EPYC, Intel Xeon)."]}